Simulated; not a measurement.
{"material": "amorphous Nd₀.₅Zn₀.₅O₀.₉₁N₀.₂₃ on monolayer WSe₂", "family": "amorphous insulators on monolayer channels", "design": {"channel": "WSe2", "host": "Zn", "guest": "Nd", "share": 0.5, "nitrogen": 0.2}, "what": "one periodic stack of amorphous Nd₀.₅Zn₀.₅O₀.₉₁N₀.₂₃ and monolayer WSe₂, with two interfaces", "formula": "Nd31W12Zn31H8N15O59Se24", "method": "A stack is periodic, with one perfect trigonal prismatic sheet of 12 formula units between the two faces of a film of the insulator. The film was melted and quenched alone by the learned potential PET-MAD, with every mass set to 25 u, and four hydrogens on each face, which extra anions balance (two H₂O in an oxide). Restraints kept it within 21 Å, the anions apart, and each hydrogen on an anion near its face. That potential, with D3's dispersion, laid the sheet on the film and set the stack's height. Then r²SCAN+rVV10 relaxed its atoms for up to about eight steps at Γ, and r²SCAN at one other k-point lined up the sheet and the film's middle by the potentials at their atoms. The insulator's edges are medians over 5 cells of the glass alone, which PET-MAD quenched and r²SCAN relaxed. They are from PBE0 with 1/ε∞ of exact exchange, in one snapshot of PET-MAD's zero-point and 300 K vibrations. The sheet is cut from the 2H crystal, as r²SCAN+rVV10 relaxes that. Its edges are the free sheet's in HSE06, each moved as spin–orbit coupling moves r²SCAN's. The code is our DFT code, but for the crystal, the spin–orbit shifts and the glass's ε∞, which are VASP's.", "check_against_measurements": {"summary": "This method failed its check, against 20 barriers for holes by photoemission on MoS₂ and WS₂ of one or more layers. A change of insulator was 1.31 eV off (root mean square), where 0.5 was allowed and predicting no change gives 1.28. The values were 1.0 eV off, and the worst, one each of TiO₂ and ZnO, 2.5 eV. Three changes of channel on silica were 0.95 eV off, against 0.57. Six conduction edges by internal photoemission were from 0.4 eV too low to 1.4 eV too high. These figures are from before hydrogen was tethered to the anions in the melt. The channel's gap, which the barrier for electrons subtracts, is unchecked, as are the density, the permittivity and the bonds.", "properties": {}}, "known_limit": "Where our DFT code holds a lanthanide's 4f shell in the core, it uses pslibrary's PAW files with an added f projector. That projector was set by agreement with VASP, so a repeat in VASP isn't wholly independent.", "caveats": ["The barriers rest on the dipoles of the film's faces, which the potential and the assumed amount of hydrogen set, and the standard errors leave that out. The potential feels no long-range field, and nothing keeps a film unpolarised. So a stack's barriers are for the film's middle, between faces whose own can differ by 2 eV. An insulator that is grown on a sheet may meet it quite differently, and its screening of the sheet's gap isn't included.", "A stack has a gap if r²SCAN gives it over 0.3 eV at its one k-point. The others are averaged in, and the mean is unsound if they are the majority.", "The learned potential treated Nd as La. DFT has Nd with its 4f shell in the core, so the edges leave out any 4f levels.", "By our own rule, a cell is partly crystallised if its cations' strongest Bragg peak is over half a perfect crystal's. Glassy ones have 0.15 to 0.4 of it, and some lie between.", "The hybrid's gaps of these glasses can miss those of real films by about 2 eV either way. Silica's is 9.9 eV against a measured 8.9 (Afanas'ev and Stesmans, 2000).", "The quick quench leaves defects in some films, such as molecules of water, or silicon with under four anions."], "this_stack": {"electron_barrier_ev": 1.623, "hole_barrier_ev": -0.248, "r2scan_gap_at_one_k_point_ev": 0.239}, "mean_of_all_stacks": {"electron_barrier_ev": 1.519, "hole_barrier_ev": -0.146, "percent_with_a_gap": 81.25}, "partly_crystallised": false, "strongest_bragg_peak_of_the_cations": 0.181, "closest_pair_across_without_hydrogen": {"atoms": "Se–O", "angstrom": 3.05}, "hydrogens_on_no_anion": 0, "oxygens_with_two_or_more_hydrogens": 1, "quench_ps": 15.6, "structure_from_learned_potential": {"lattice_angstrom": [[11.424, 0.0, 0.0], [-5.712, 9.894, 0.0], [0.0, 0.0, 26.932]], "sites_fractional": [["W", 0.1741, 0.6845, 0.0431], ["Se", 0.8407, 0.3489, 0.9819], ["Se", 0.8403, 0.3506, 0.1052], ["W", 0.3413, 0.0194, 0.0435], ["Se", 0.0052, 0.6852, 0.9827], ["Se", 0.0036, 0.683, 0.1033], ["W", 0.173, 0.1845, 0.0445], ["Se", 0.8373, 0.8504, 0.983], ["Se", 0.8385, 0.85, 0.1061], ["W", 0.3408, 0.5166, 0.0439], ["Se", 0.006, 0.182, 0.9822], ["Se", 0.0058, 0.1838, 0.1062], ["W", 0.5083, 0.8511, 0.0436], ["Se", 0.1733, 0.5156, 0.9826], ["Se", 0.173, 0.5171, 0.1047], ["W", 0.5057, 0.35, 0.0439], ["Se", 0.1741, 0.0192, 0.9828], ["Se", 0.1738, 0.0173, 0.106], ["W", 0.6715, 0.683, 0.0442], ["Se", 0.3385, 0.3488, 0.9822], ["Se", 0.3404, 0.351, 0.1062], ["W", 0.8387, 0.0174, 0.0444], ["Se", 0.5058, 0.6834, 0.9818], ["Se", 0.5057, 0.6837, 0.1062], ["W", 0.6733, 0.1832, 0.0437], ["Se", 0.341, 0.8519, 0.9816], ["Se", 0.3423, 0.8528, 0.1039], ["W", 0.8374, 0.5144, 0.0432], ["Se", 0.5075, 0.1845, 0.9816], ["Se", 0.5074, 0.1845, 0.1056], ["W", 0.0057, 0.8529, 0.044], ["Se", 0.6717, 0.5166, 0.9821], ["Se", 0.6727, 0.5161, 0.1058], ["W", 0.0058, 0.3486, 0.0438], ["Se", 0.6736, 0.0171, 0.9815], ["Se", 0.6726, 0.0174, 0.1063], ["O", 0.2865, 0.8425, 0.5213], ["O", 0.4385, 0.4078, 0.2931], ["Nd", 0.2451, 0.7451, 0.6049], ["Nd", 0.8891, 0.6338, 0.6486], ["O", 0.7069, 0.7174, 0.8098], ["O", 0.5607, 0.0599, 0.482], ["O", 0.4614, 0.4657, 0.5538], ["N", 0.7484, 0.3659, 0.858], ["Zn", 0.6266, 0.3329, 0.6429], ["Nd", 0.9678, 0.4213, 0.2696], ["O", 0.8449, 0.7701, 0.7042], ["O", 0.9486, 0.5388, 0.4987], ["N", 0.839, 0.1953, 0.5241], ["Zn", 0.3434, 0.0892, 0.6273], ["Zn", 0.1976, 0.5438, 0.3601], ["O", 0.432, 0.4833, 0.8656], ["O", 0.1869, 0.4874, 0.6875], ["Nd", 0.9382, 0.3129, 0.6572], ["O", 0.0808, 0.4099, 0.583], ["Zn", 0.7391, 0.2052, 0.8664], ["O", 0.1936, 0.134, 0.3018], ["N", 0.2808, 0.0866, 0.6924], ["O", 0.3354, 0.6234, 0.5691], ["Zn", 0.81, 0.0196, 0.5682], ["O", 0.1194, 0.4853, 0.4257], ["Nd", 0.5528, 0.74, 0.4017], ["O", 0.0652, 0.4377, 0.8129], ["O", 0.2652, 0.8784, 0.3839], ["O", 0.1763, 0.2655, 0.5125], ["Zn", 0.3042, 0.3234, 0.8325], ["N", 0.6989, 0.6596, 0.4555], ["Nd", 0.9483, 0.8123, 0.7876], ["Nd", 0.6209, 0.1268, 0.5662], ["O", 0.967, 0.6183, 0.2367], ["O", 0.4273, 0.9592, 0.6231], ["N", 0.2786, 0.3065, 0.7608], ["N", 0.3441, 0.1011, 0.848], ["Zn", 0.6993, 0.7997, 0.4981], ["Zn", 0.2968, 0.055, 0.2893], ["O", 0.7638, 0.6369, 0.5706], ["O", 0.4982, 0.6318, 0.6476], ["Nd", 0.647, 0.5201, 0.8543], ["O", 0.7706, 0.0709, 0.8494], ["Zn", 0.9188, 0.6765, 0.5291], ["O", 0.0689, 0.1855, 0.3943], ["Nd", 0.8044, 0.4223, 0.4192], ["Nd", 0.3104, 0.3067, 0.3697], ["Nd", 0.1276, 0.6216, 0.7515], ["O", 0.0526, 0.7513, 0.5838], ["O", 0.9126, 0.5941, 0.7935], ["O", 0.3927, 0.7225, 0.4555], ["Nd", 0.0238, 0.052, 0.4612], ["Zn", 0.998, 0.3059, 0.3897], ["Zn", 0.9395, 0.4934, 0.8528], ["Zn", 0.1686, 0.164, 0.7124], ["Nd", 0.4266, 0.197, 0.7602], ["Zn", 0.5896, 0.5366, 0.6106], ["Nd", 0.9711, 0.0471, 0.3224], ["Zn", 0.3426, 0.9302, 0.8261], ["O", 0.1066, 0.6314, 0.8792], ["O", 0.388, 0.6337, 0.3428], ["O", 0.4746, 0.7513, 0.2479], ["Zn", 0.1722, 0.0652, 0.8736], ["Zn", 0.0549, 0.0757, 0.5916], ["N", 0.2826, 0.1284, 0.4333], ["Zn", 0.5302, 0.7359, 0.5906], ["Nd", 0.769, 0.3704, 0.7602], ["Zn", 0.1621, 0.9072, 0.5372], ["N", 0.6261, 0.8727, 0.5449], ["O", 0.7507, 0.0722, 0.6321], ["Nd", 0.5944, 0.8743, 0.8124], ["Zn", 0.7155, 0.0755, 0.3511], ["O", 0.1609, 0.5295, 0.2203], ["O", 0.1157, 0.371, 0.3219], ["Zn", 0.6495, 0.5327, 0.5158], ["Nd", 0.9872, 0.7111, 0.3186], ["Zn", 0.8944, 0.3938, 0.5432], ["Nd", 0.3783, 0.8413, 0.3126], ["O", 0.7906, 0.3552, 0.6044], ["O", 0.4083, 0.475, 0.4338], ["O", 0.7973, 0.786, 0.275], ["O", 0.8532, 0.189, 0.7325], ["O", 0.6127, 0.3626, 0.4873], ["Nd", 0.3357, 0.5176, 0.2617], ["Zn", 0.8768, 0.7548, 0.4244], ["Nd", 0.4768, 0.1019, 0.4069], ["O", 0.9596, 0.6454, 0.4028], ["Nd", 0.6043, 0.6204, 0.7267], ["Zn", 0.6569, 0.8396, 0.2642], ["O", 0.4708, 0.1061, 0.313], ["Zn", 0.2064, 0.9103, 0.7117], ["O", 0.0011, 0.034, 0.7563], ["Nd", 0.3836, 0.2465, 0.5147], ["O", 0.0848, 0.1907, 0.6515], ["N", 0.9817, 0.8996, 0.3772], ["Zn", 0.0205, 0.2569, 0.5379], ["O", 0.6053, 0.222, 0.702], ["N", 0.7306, 0.2839, 0.2299], ["Zn", 0.5788, 0.4754, 0.4261], ["Nd", 0.608, 0.352, 0.2969], ["O", 0.1379, 0.2142, 0.8667], ["O", 0.9279, 0.4828, 0.7009], ["Nd", 0.1618, 0.7181, 0.2032], ["O", 0.5953, 0.4264, 0.7789], ["Zn", 0.4707, 0.8699, 0.5028], ["N", 0.569, 0.3429, 0.3817], ["O", 0.4941, 0.2276, 0.5901], ["N", 0.6516, 0.4966, 0.6703], ["O", 0.4005, 0.8107, 0.8583], ["N", 0.7557, 0.0234, 0.288], ["Nd", 0.1545, 0.7139, 0.4487], ["Nd", 0.8581, 0.9816, 0.6891], ["Nd", 0.9867, 0.2014, 0.8057], ["O", 0.1794, 0.8459, 0.7802], ["O", 0.8363, 0.4677, 0.3254], ["O", 0.1495, 0.6445, 0.3154], ["Nd", 0.2863, 0.5821, 0.8604], ["N", 0.8021, 0.2175, 0.3968], ["O", 0.1364, 0.7423, 0.6808], ["Zn", 0.7576, 0.1085, 0.4597], ["Zn", 0.169, 0.9736, 0.3933], ["O", 0.6501, 0.869, 0.7278], ["Zn", 0.7133, 0.1253, 0.2485], ["Nd", 0.2851, 0.5065, 0.492], ["Zn", 0.2764, 0.4627, 0.7438], ["O", 0.4969, 0.0036, 0.7751], ["O", 0.2189, 0.8809, 0.2621], ["O", 0.7815, 0.9485, 0.448], ["Nd", 0.2799, 0.4337, 0.6216], ["O", 0.1619, 0.2602, 0.229], ["N", 0.9976, 0.8989, 0.8758], ["O", 0.2133, 0.0704, 0.5717], ["O", 0.5448, 0.9289, 0.3743], ["O", 0.3564, 0.6321, 0.7778], ["Nd", 0.5662, 0.0059, 0.6944], ["O", 0.0232, 0.8408, 0.4852], ["H", 0.7078, 0.2878, 0.1937], ["H", 0.8045, 0.7443, 0.2449], ["H", 0.1584, 0.2224, 0.1968], ["H", 0.1862, 0.2099, 0.2543], ["H", 0.9291, 0.9201, 0.8911], ["H", 0.415, 0.1425, 0.8754], ["H", 0.1066, 0.6971, 0.9013], ["H", 0.0022, 0.8323, 0.8996]]}, "structure_after_r2scan": {"lattice_angstrom": [[11.424, 0.0, 0.0], [-5.712, 9.894, 0.0], [0.0, 0.0, 26.932]], "sites_fractional": [["W", 0.1948, 0.7352, 0.0415], ["Se", 0.86, 0.3999, 0.9797], ["Se", 0.8605, 0.4007, 0.105], ["W", 0.3603, 0.0672, 0.0428], ["Se", 0.0265, 0.735, 0.981], ["Se", 0.0264, 0.7333, 0.1038], ["W", 0.1931, 0.2349, 0.0432], ["Se", 0.8591, 0.9018, 0.9816], ["Se", 0.8592, 0.9006, 0.1053], ["W", 0.3628, 0.567, 0.0424], ["Se", 0.026, 0.2328, 0.9805], ["Se", 0.0262, 0.2349, 0.1054], ["W", 0.5261, 0.8999, 0.0423], ["Se", 0.1951, 0.5665, 0.9807], ["Se", 0.1945, 0.5666, 0.103], ["W", 0.5257, 0.3994, 0.0425], ["Se", 0.1931, 0.0681, 0.9811], ["Se", 0.1937, 0.0677, 0.105], ["W", 0.693, 0.7342, 0.0429], ["Se", 0.359, 0.3986, 0.9804], ["Se", 0.3611, 0.4011, 0.1051], ["W", 0.8598, 0.068, 0.0433], ["Se", 0.5276, 0.7343, 0.98], ["Se", 0.527, 0.7341, 0.1049], ["W", 0.694, 0.2348, 0.0426], ["Se", 0.3608, 0.9019, 0.9796], ["Se", 0.3603, 0.9005, 0.1045], ["W", 0.8601, 0.5655, 0.0422], ["Se", 0.5265, 0.2332, 0.9803], ["Se", 0.527, 0.2341, 0.1048], ["W", 0.0261, 0.9015, 0.0431], ["Se", 0.6931, 0.5672, 0.9804], ["Se", 0.6936, 0.5663, 0.1043], ["W", 0.0252, 0.3993, 0.0423], ["Se", 0.6936, 0.0676, 0.9805], ["Se", 0.6921, 0.0672, 0.1049], ["O", 0.282, 0.8223, 0.5211], ["O", 0.4466, 0.3872, 0.3013], ["Nd", 0.2478, 0.75, 0.6046], ["Nd", 0.8975, 0.6491, 0.6476], ["O", 0.6945, 0.7157, 0.8079], ["O", 0.5611, 0.0368, 0.4842], ["O", 0.4507, 0.4552, 0.5562], ["N", 0.7179, 0.363, 0.8459], ["Zn", 0.6303, 0.3344, 0.6395], ["Nd", 0.9756, 0.4176, 0.2734], ["O", 0.8452, 0.7783, 0.7023], ["O", 0.9411, 0.5154, 0.4991], ["N", 0.8345, 0.1721, 0.5261], ["Zn", 0.3522, 0.0853, 0.6293], ["Zn", 0.1921, 0.5261, 0.365], ["O", 0.4009, 0.4864, 0.8635], ["O", 0.1664, 0.4797, 0.6861], ["Nd", 0.9295, 0.3099, 0.6555], ["O", 0.0716, 0.3816, 0.5803], ["Zn", 0.6984, 0.1966, 0.8505], ["O", 0.2029, 0.1119, 0.2993], ["N", 0.2546, 0.0831, 0.6875], ["O", 0.3166, 0.6072, 0.5737], ["Zn", 0.7766, 0.0038, 0.5664], ["O", 0.1219, 0.4644, 0.4318], ["Nd", 0.5481, 0.7235, 0.4078], ["O", 0.046, 0.4336, 0.8099], ["O", 0.2739, 0.8512, 0.3908], ["O", 0.1651, 0.2333, 0.5133], ["Zn", 0.2772, 0.3244, 0.829], ["N", 0.6892, 0.6362, 0.4558], ["Nd", 0.9339, 0.8128, 0.7866], ["Nd", 0.6132, 0.1286, 0.5635], ["O", 0.9718, 0.6097, 0.2399], ["O", 0.4329, 0.9621, 0.6229], ["N", 0.2668, 0.3086, 0.7574], ["N", 0.3315, 0.1015, 0.8406], ["Zn", 0.7056, 0.7791, 0.5018], ["Zn", 0.3092, 0.0364, 0.2867], ["O", 0.7605, 0.6314, 0.5711], ["O", 0.4808, 0.6041, 0.6505], ["Nd", 0.6128, 0.5152, 0.8485], ["O", 0.737, 0.0623, 0.8402], ["Zn", 0.9119, 0.6535, 0.529], ["O", 0.0753, 0.1649, 0.3921], ["Nd", 0.7993, 0.3987, 0.423], ["Nd", 0.3161, 0.274, 0.3738], ["Nd", 0.1084, 0.6167, 0.747], ["O", 0.0501, 0.7377, 0.5811], ["O", 0.9052, 0.5991, 0.7872], ["O", 0.3864, 0.6915, 0.4615], ["Nd", 0.0268, 0.0296, 0.4585], ["Zn", 0.0019, 0.2849, 0.3907], ["Zn", 0.9139, 0.4852, 0.8451], ["Zn", 0.1462, 0.1569, 0.7167], ["Nd", 0.4061, 0.1986, 0.7556], ["Zn", 0.5839, 0.5218, 0.6127], ["Nd", 0.9843, 0.0241, 0.3226], ["Zn", 0.3278, 0.928, 0.8224], ["O", 0.0662, 0.6142, 0.8857], ["O", 0.3837, 0.6098, 0.3505], ["O", 0.4857, 0.7265, 0.2583], ["Zn", 0.1594, 0.0674, 0.8656], ["Zn", 0.1071, 0.0864, 0.6069], ["N", 0.2808, 0.0951, 0.4386], ["Zn", 0.5124, 0.705, 0.5912], ["Nd", 0.7452, 0.3967, 0.7488], ["Zn", 0.1606, 0.8937, 0.5319], ["N", 0.6172, 0.8417, 0.547], ["O", 0.7446, 0.0665, 0.6306], ["Nd", 0.5597, 0.8569, 0.8073], ["Zn", 0.7255, 0.0575, 0.3553], ["O", 0.1707, 0.5172, 0.2241], ["O", 0.1147, 0.3592, 0.3233], ["Zn", 0.6418, 0.5132, 0.5184], ["Nd", 0.9736, 0.6829, 0.3238], ["Zn", 0.9037, 0.3745, 0.5434], ["Nd", 0.3796, 0.8156, 0.317], ["O", 0.7829, 0.3361, 0.6017], ["O", 0.3899, 0.4151, 0.4449], ["O", 0.8232, 0.7753, 0.2783], ["O", 0.832, 0.1742, 0.7267], ["O", 0.6143, 0.342, 0.4925], ["Nd", 0.3374, 0.4972, 0.2716], ["Zn", 0.8706, 0.7289, 0.426], ["Nd", 0.4751, 0.0706, 0.4099], ["O", 0.9571, 0.6199, 0.4061], ["Nd", 0.6081, 0.6263, 0.7226], ["Zn", 0.6697, 0.8192, 0.272], ["O", 0.4759, 0.0811, 0.3188], ["Zn", 0.1969, 0.9109, 0.7124], ["O", 0.9829, 0.0343, 0.7591], ["Nd", 0.3781, 0.2379, 0.5118], ["O", 0.061, 0.1771, 0.6517], ["N", 0.9835, 0.8748, 0.379], ["Zn", 0.0103, 0.2157, 0.5419], ["O", 0.5805, 0.2191, 0.7016], ["N", 0.7433, 0.2675, 0.2367], ["Zn", 0.5753, 0.4531, 0.4289], ["Nd", 0.6069, 0.3204, 0.3036], ["O", 0.1094, 0.2056, 0.8617], ["O", 0.9208, 0.4848, 0.6947], ["Nd", 0.1653, 0.7006, 0.2046], ["O", 0.5656, 0.4327, 0.7728], ["Zn", 0.4661, 0.8476, 0.5057], ["N", 0.5641, 0.3117, 0.3883], ["O", 0.4899, 0.2276, 0.5894], ["N", 0.6684, 0.4984, 0.6719], ["O", 0.3743, 0.8046, 0.8589], ["N", 0.7735, 0.0049, 0.2934], ["Nd", 0.1496, 0.6836, 0.4517], ["Nd", 0.8439, 0.9814, 0.6906], ["Nd", 0.9528, 0.195, 0.8037], ["O", 0.1591, 0.839, 0.7793], ["O", 0.8299, 0.4496, 0.3294], ["O", 0.1476, 0.632, 0.3199], ["Nd", 0.2522, 0.5787, 0.8572], ["N", 0.8073, 0.2028, 0.4011], ["O", 0.1359, 0.7466, 0.6779], ["Zn", 0.7592, 0.0864, 0.461], ["Zn", 0.1694, 0.9395, 0.3967], ["O", 0.6328, 0.8596, 0.7249], ["Zn", 0.7288, 0.1086, 0.2557], ["Nd", 0.2752, 0.4785, 0.4964], ["Zn", 0.2661, 0.4674, 0.7433], ["O", 0.4752, 0.9866, 0.7707], ["O", 0.2686, 0.8746, 0.2553], ["O", 0.7854, 0.9288, 0.4518], ["Nd", 0.2671, 0.4266, 0.6247], ["O", 0.2254, 0.2697, 0.2275], ["N", 0.9932, 0.8934, 0.874], ["O", 0.2186, 0.0538, 0.5696], ["O", 0.5512, 0.9105, 0.3778], ["O", 0.3279, 0.6356, 0.7766], ["Nd", 0.5725, 0.0178, 0.6939], ["O", 0.0158, 0.8179, 0.4842], ["H", 0.7182, 0.2703, 0.2005], ["H", 0.8287, 0.7333, 0.2478], ["H", 0.1821, 0.2205, 0.1977], ["H", 0.2216, 0.203, 0.2537], ["H", 0.9222, 0.9122, 0.8886], ["H", 0.4055, 0.1515, 0.8665], ["H", 0.0843, 0.7063, 0.8827], ["H", 0.003, 0.8282, 0.897]]}, "definitions": "The barrier for holes is the channel's valence edge less the insulator's, and that for electrons is the insulator's conduction edge less the channel's. By our own rule, the glass's valence edge passes over one filled level for every 20 anions, which in oxides usually puts it 0.2 to 0.7 eV under the highest, and with nitrogen can put it further. Its conduction edge passes over up to as many empty levels that are spread over fewer than ten atoms.", "run_times": ["r²SCAN and HSE06 on the channel in our DFT code, 2 runs (3 to 12 atoms): 24 to 45 s each on 16 vCPUs (AMD EPYC, Intel Xeon).", "melt, quench and vibrations of the glass with PET-MAD, 6 runs (111 atoms): 987 to 1,291 s each on 4 vCPUs (Intel Xeon).", "r²SCAN relaxation of the glass in our DFT code, with no result: 482 s on 16 vCPUs (AMD EPYC).", "r²SCAN relaxation of the glass in our DFT code, 5 runs (111 atoms): 195 to 603 s each on 16 vCPUs (AMD EPYC).", "levels of the glass in our DFT code, once with HSE06 and twice with dielectric-dependent PBE0, 5 runs (111 atoms): 433 to 662 s each on 16 vCPUs (AMD EPYC, Intel Xeon).", "melt and quench of the film with PET-MAD, 16 runs (144 atoms): 1,011 to 2,957 s each on 4 vCPUs (AMD EPYC, Intel Xeon).", "relaxation of the sheet on the film with PET-MAD and D3, 16 runs (180 atoms): 258 to 596 s each on 4 vCPUs (AMD EPYC, Intel Xeon).", "r²SCAN+rVV10 relaxation of the stack in our DFT code, 16 runs (180 atoms): 125 to 251 s each on 16 vCPUs (AMD EPYC)."]}